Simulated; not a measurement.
{"formula": "MgO", "crystal": "MgO", "space_group": "Fm-3m", "property": "how much a point defect lowers the lattice thermal conductivity", "of": {"defect": "B on O's site", "site": "4b (0.5, 0.5, 0.5)", "charge": 3, "unpaired_electrons": 0, "guest's_distance_from_that_site_in_r²SCAN_Å": 1.81, "masses_amu": {"B": 10.8, "O": 16.0}, "1e20_per_cm3_as_percent_of_the_atoms": 0.092}, "series": ["Defects on O's site in MgO, at a charge of +3, as scatterers of heat", "B on O's site in MgO, at each charge, as a scatterer of heat", "B on O's site in different crystals, at a charge of +3, as a scatterer of heat"], "method": {"programs": "VASP 6.6.1 for the forces, phono3py 4.13 for three-phonon scattering and the Boltzmann equation, FourPhonon 1.3 for four-phonon scattering, and our own scripts for the sum over the three lowest branches, isotope scattering (by Tamura's formula), relaxations, force constants and T-matrix", "steps": ["The defect's spin and starting structure were taken from a separate search of ours in VASP, among several structures. By that search's energies in r²SCAN, set against HSE06's band edges, this is its stable charge for Fermi levels from 1.89 to 3.35 eV above the valence-band top, in a gap of 6.54 eV.", "It was relaxed in r²SCAN in supercells of 64 and 216 sites, and from r²SCAN's structure in HSE06 and in PBEsol in 64, each at that method's own lattice constants, in a uniform background charge. Since one k-point can distort a defect in the small supercell, r²SCAN relaxed it there with 4 symmetric ones, and the force that one alone then leaves was taken out of the other two methods' relaxations. Its distances and stretching constants are given for the large supercell in r²SCAN, and for the small one in the other two.", "In each of those, force constants were calculated for the guest and its first neighbours, and for any far-moved or spin-bearing atoms and their neighbours, by moves of ±0.02 Å, with symmetry used for equivalent atoms. In r²SCAN's small supercell that was done for the nearest 23 atoms, out to about the second neighbours, and every method takes the outer ones' part from there. HSE06 and PBEsol take the change from the small supercell to the large one from r²SCAN. Further out, to about 8 Å, the change in the force constants comes from the defect's strain and the pure crystal's third-order constants.", "Each phonon's rate of scattering is the T-matrix's, which holds to all orders for one defect in an endless crystal (after Mingo and others, 2010). It's averaged over the defect's orientations, multiplied by the concentration, and added to the phonon's other rates. A rate that is given for a frequency is a weighted mean over the phonons within about 12% of it, each scaled to it as the fourth power (or within about 20% and as the square, for the pure crystal's). So near a sharp resonance it can be far from the rate at that very frequency. Mass and bonds interfere, so their separate parts don't add up to the whole. A resonance here is a frequency at which one scattering channel's phase shift rises through an odd multiple of π/2, where that channel scatters as strongly as it can. It may be sharp or very broad, and is counted only if the shift goes on by at least 0.1π before it falls back. The shifts are found with the crystal's spectrum smoothed over about 0.2% of its highest frequency, so a resonance that needs a sharper feature of that spectrum, such as a flat band's edge, isn't counted. In 200 tests on coarser grids of frequencies and wavevectors, 96% gave the same result within 3%. In the others the lowest resonance moved by up to 60%, or was found on only one grid.", "The pure crystal was relaxed in each method, at 0 K and with no thermal expansion. HSE06's was relaxed in r²SCAN with the hybrid's change in the forces and stress added, as found in a supercell of 64 atoms.", "Its harmonic force constants come from moving each atom by ±0.02 Å, in r²SCAN in a supercell of 216 atoms. HSE06's and PBEsol's are those, plus the method's own difference from r²SCAN in 64 atoms. Each supercell has one k-point, away from Γ, and a cutoff of 420 eV. The dipoles' long-range part has VASP's Born charges in PBEsol, and the electronic permittivity in r²SCAN from our DFT code. It's multiplied by 1.01 in HSE06 and 0.92 in PBEsol, as fitted to their distant force constants.", "Its third- and fourth-order constants were fitted to the forces in small, randomly shaken supercells, in r²SCAN and in PBEsol. HSE06 has no fit of its own. It takes r²SCAN's, with the third order multiplied by 0.98, the ratio of the two methods' cubic forces in one shaken supercell.", "The conductivity is the lattice's alone, with three-phonon, four-phonon and natural isotope scattering, and is a mean over directions unless one is named. Relaxation times were summed over a mesh of 29,791 wavevectors, except in the three lowest branches, which our own script summed over 6,000 distinct ones that crowd towards Γ. There the three- and four-phonon rates are interpolated, with the three-phonon ones near Γ calculated on meshes two and four times as fine. For longer waves than were calculated, both are taken to fall as the square of the frequency. What the full solution of the Boltzmann equation adds to the relaxation times' result was taken from a mesh of 9,261 wavevectors, and the tunnelling between branches was added."], "known_error": "This method missed our pass mark against measurements at 300 K. For 11 impurities that give few free carriers, r²SCAN's added thermal resistivity is typically off by a factor of 1.6, either way, where the mark was 1.5. The worst three are off by 2.5 to 3, and the conductivity itself typically by 22%. Of 21 pairs of their samples that differ clearly, 15 are in the right order. A twelfth impurity gave no result. No oxide is in that check. It's much worse for dopants that give free carriers. For five in Si, 3C-SiC and GaN, the measured added resistivity is typically four times r²SCAN's, and can be far more, probably because the carriers' own scattering is left out. So these values aren't those of a crystal with that many free carriers. The change in the force constants is cut off beyond the nearest atoms, in every method alike. Against r²SCAN's own forces for a frozen sound wave, on ten dopants, that put the bonds' part of the scattering off by about 10% in the middle of the acoustic band, and by a typical factor of 1.5 (2.7 at worst) at the lowest frequencies tested, either way. Against published calculations of 12 defects, r²SCAN's added resistivity is within 40% for nine. For three shallow dopants it's about two to four times smaller than theirs, which we haven't explained."}, "results": {"r²SCAN": {"mean_conductivity_at_300_K_without_free_carriers_W_per_m_K": {"pure": 50.4, "1e17 per cm³": 50.3, "1e18 per cm³": 50.0, "1e19 per cm³": 46.9, "1e20 per cm³": 31.5, "1e21 per cm³": 11.7}, "defects_per_cm3_that_lower_it_by": {"a tenth": 1.5e+19, "half": 1.9e+20}, "with_1e20_defects_per_cm3": {"fall_at_300_K_percent": 37, "added_thermal_resistivity_at_300_K_m_K_per_kW": 12, "conductivity_at_300_K_with_part_of_the_scattering_W_per_m_K": {"the change of mass alone": 50.0, "the change of the bonds alone": 31.4}, "other_conductivities_W_per_m_K": {"at 200 K": {"pure": 81.8, "with_defects": 42.5}, "at 400 K": {"pure": 36.0, "with_defects": 25.2}, "at 600 K": {"pure": 22.3, "with_defects": 17.7}, "with boundaries that limit free paths to 20 nm, at 300 K": {"pure": 19.7, "with_defects": 14.1}, "with boundaries that limit free paths to 100 nm, at 300 K": {"pure": 32.9, "with_defects": 20.5}, "with boundaries that limit free paths to 1000 nm, at 300 K": {"pure": 44.2, "with_defects": 26.6}}, "below_which_half_of_the_heat_is_carried_by_relaxation_times_at_300_K": {"frequency_THz": {"pure": 6.9}, "free_path_nm": {"pure": 33}}, "mean_scattering_rates_of_phonons_at_300_K_per_ns": {"2 THz": {"by_the_defects": 8.8, "by_their_mass_alone": 0.0037, "by_their_bonds_alone": 8.8, "in_the_pure_crystal": 55}, "3 THz": {"by_the_defects": 44, "by_their_mass_alone": 0.017, "by_their_bonds_alone": 45, "in_the_pure_crystal": 140}, "4 THz": {"by_the_defects": 130, "by_their_mass_alone": 0.051, "by_their_bonds_alone": 150, "in_the_pure_crystal": 300}, "6 THz": {"by_the_defects": 250, "by_their_mass_alone": 0.2, "by_their_bonds_alone": 240, "in_the_pure_crystal": 330}, "8 THz": {"by_the_defects": 230, "by_their_mass_alone": 0.28, "by_their_bonds_alone": 230, "in_the_pure_crystal": 370}, "12 THz": {"by_the_defects": 270, "by_their_mass_alone": 10, "by_their_bonds_alone": 270, "in_the_pure_crystal": 540}}}, "lowest_resonance": {"frequency_THz": 4.8}, "the_guest's_neighbours": [{"to": "3 O", "distance_Å": 1.52, "stretching_constant_eV_per_Å2": 8.6}, {"to": "3 Mg", "distance_Å": 2.14, "stretching_constant_eV_per_Å2": 8.6}, {"to": "1 Mg", "distance_Å": 2.17, "stretching_constant_eV_per_Å2": 7.9}, {"to": "3 Mg", "stretching_constant_eV_per_Å2": 0.6}], "O's_neighbours_in_the_pure_crystal": [{"to": "6 Mg", "distance_Å": 2.1, "stretching_constant_eV_per_Å2": 1.4}], "principal_stiffnesses_against_moving_that_atom_alone_eV_per_Å2": {"B": [23.8, 25.2, 25.2], "O in the pure crystal": [12.7, 12.7, 12.7]}}, "HSE06": {"mean_conductivity_at_300_K_without_free_carriers_W_per_m_K": {"pure": 51.2, "1e17 per cm³": 51.2, "1e18 per cm³": 50.8, "1e19 per cm³": 47.7, "1e20 per cm³": 31.8, "1e21 per cm³": 11.7}, "defects_per_cm3_that_lower_it_by": {"a tenth": 1.5e+19, "half": 1.8e+20}, "with_1e20_defects_per_cm3": {"fall_at_300_K_percent": 38, "added_thermal_resistivity_at_300_K_m_K_per_kW": 12, "conductivity_at_300_K_with_part_of_the_scattering_W_per_m_K": {"the change of mass alone": 50.8, "the change of the bonds alone": 31.7}, "other_conductivities_W_per_m_K": {"at 200 K": {"pure": 83.3, "with_defects": 42.7}, "at 400 K": {"pure": 36.7, "with_defects": 25.5}, "at 600 K": {"pure": 22.6, "with_defects": 17.9}, "with boundaries that limit free paths to 20 nm, at 300 K": {"pure": 19.8, "with_defects": 14.1}, "with boundaries that limit free paths to 100 nm, at 300 K": {"pure": 33.2, "with_defects": 20.5}, "with boundaries that limit free paths to 1000 nm, at 300 K": {"pure": 44.8, "with_defects": 26.8}}, "below_which_half_of_the_heat_is_carried_by_relaxation_times_at_300_K": {"frequency_THz": {"pure": 6.8}, "free_path_nm": {"pure": 34}}, "mean_scattering_rates_of_phonons_at_300_K_per_ns": {"2 THz": {"by_the_defects": 9.8, "by_their_mass_alone": 0.0037, "by_their_bonds_alone": 9.8, "in_the_pure_crystal": 53}, "3 THz": {"by_the_defects": 49, "by_their_mass_alone": 0.018, "by_their_bonds_alone": 49, "in_the_pure_crystal": 130}, "4 THz": {"by_the_defects": 150, "by_their_mass_alone": 0.051, "by_their_bonds_alone": 170, "in_the_pure_crystal": 290}, "6 THz": {"by_the_defects": 250, "by_their_mass_alone": 0.2, "by_their_bonds_alone": 240, "in_the_pure_crystal": 330}, "8 THz": {"by_the_defects": 230, "by_their_mass_alone": 0.28, "by_their_bonds_alone": 230, "in_the_pure_crystal": 370}, "12 THz": {"by_the_defects": 270, "by_their_mass_alone": 10, "by_their_bonds_alone": 270, "in_the_pure_crystal": 540}}}, "lowest_resonance": {"frequency_THz": 4.7}, "the_guest's_neighbours": [{"to": "3 O", "distance_Å": 1.51, "stretching_constant_eV_per_Å2": 9.4}, {"to": "3 Mg", "distance_Å": 2.13, "stretching_constant_eV_per_Å2": 8.7}, {"to": "1 Mg", "distance_Å": 2.15, "stretching_constant_eV_per_Å2": 8.5}, {"to": "3 Mg", "stretching_constant_eV_per_Å2": 0.9}], "O's_neighbours_in_the_pure_crystal": [{"to": "6 Mg", "distance_Å": 2.1, "stretching_constant_eV_per_Å2": 1.3}], "principal_stiffnesses_against_moving_that_atom_alone_eV_per_Å2": {"B": [24.1, 27.0, 27.0], "O in the pure crystal": [12.8, 12.8, 12.8]}}, "PBEsol": {"mean_conductivity_at_300_K_without_free_carriers_W_per_m_K": {"pure": 50.5, "1e17 per cm³": 50.5, "1e18 per cm³": 50.1, "1e19 per cm³": 46.9, "1e20 per cm³": 30.8, "1e21 per cm³": 11.0}, "defects_per_cm3_that_lower_it_by": {"a tenth": 1.4e+19, "half": 1.7e+20}, "with_1e20_defects_per_cm3": {"fall_at_300_K_percent": 39, "added_thermal_resistivity_at_300_K_m_K_per_kW": 13, "conductivity_at_300_K_with_part_of_the_scattering_W_per_m_K": {"the change of mass alone": 50.2, "the change of the bonds alone": 30.7}, "other_conductivities_W_per_m_K": {"at 200 K": {"pure": 81.1, "with_defects": 40.8}, "at 400 K": {"pure": 36.2, "with_defects": 24.8}, "at 600 K": {"pure": 22.3, "with_defects": 17.4}, "with boundaries that limit free paths to 20 nm, at 300 K": {"pure": 20.0, "with_defects": 14.1}, "with boundaries that limit free paths to 100 nm, at 300 K": {"pure": 33.5, "with_defects": 20.4}, "with boundaries that limit free paths to 1000 nm, at 300 K": {"pure": 44.8, "with_defects": 26.3}}, "below_which_half_of_the_heat_is_carried_by_relaxation_times_at_300_K": {"frequency_THz": {"pure": 6.9}, "free_path_nm": {"pure": 30}}, "mean_scattering_rates_of_phonons_at_300_K_per_ns": {"2 THz": {"by_the_defects": 10, "by_their_mass_alone": 0.0041, "by_their_bonds_alone": 10, "in_the_pure_crystal": 55}, "3 THz": {"by_the_defects": 51, "by_their_mass_alone": 0.019, "by_their_bonds_alone": 51, "in_the_pure_crystal": 150}, "4 THz": {"by_the_defects": 160, "by_their_mass_alone": 0.056, "by_their_bonds_alone": 180, "in_the_pure_crystal": 290}, "6 THz": {"by_the_defects": 240, "by_their_mass_alone": 0.22, "by_their_bonds_alone": 230, "in_the_pure_crystal": 310}, "8 THz": {"by_the_defects": 230, "by_their_mass_alone": 0.32, "by_their_bonds_alone": 230, "in_the_pure_crystal": 350}, "12 THz": {"by_the_defects": 280, "by_their_mass_alone": 12, "by_their_bonds_alone": 280, "in_the_pure_crystal": 550}}}, "lowest_resonance": {"frequency_THz": 4.6}, "the_guest's_neighbours": [{"to": "3 O", "distance_Å": 1.51, "stretching_constant_eV_per_Å2": 8.9}, {"to": "4 Mg", "distance_Å": 2.14, "stretching_constant_eV_per_Å2": 8.4}, {"to": "3 Mg", "stretching_constant_eV_per_Å2": 0.8}], "O's_neighbours_in_the_pure_crystal": [{"to": "6 Mg", "distance_Å": 2.1, "stretching_constant_eV_per_Å2": 1.3}], "principal_stiffnesses_against_moving_that_atom_alone_eV_per_Å2": {"B": [22.4, 25.4, 25.4], "O in the pure crystal": [11.9, 11.9, 11.9]}}}, "structure": {"host": {"cell_in_Å": {"r²SCAN": {"a": 4.193}, "HSE06": {"a": 4.197}, "PBEsol": {"a": 4.208}}, "sites_in_r²SCAN": [["Mg", "4a", 0.0, 0.0, 0.0], ["O", "4b", 0.5, 0.5, 0.5]], "starting_structure": "a measured one from the Crystallography Open Database"}, "the_guest's_place_in_r²SCAN_as_fractions_of_the_cell": [0.25, 0.25, 0.75], "nearby_atoms_in_r²SCAN_in_Å_from_the_guest_with_x_along_a_and_y_in_the_plane_of_a_and_b": [["B", 0.0, 0.0, 0.0], ["O", -0.89, -0.89, -0.84], ["O", 0.84, -0.89, 0.89], ["O", -0.89, 0.84, 0.89], ["Mg", 1.23, -1.24, -1.23], ["Mg", 1.23, 1.23, 1.24], ["Mg", -1.24, 1.23, -1.23], ["Mg", -1.25, -1.25, 1.25]]}, "notes": {"on all the methods": ["These values are for this defect alone, spread at random, with no clusters or precipitates. The higher concentrations may be far more than the crystal can dissolve.", "A charged defect comes with free carriers or with other defects that balance its charge, and their own scattering is left out, as is any heat that carriers conduct. For a shallow dopant, the free carriers can scatter more than the dopant does.", "The charge's pull on the ions is included only within the supercell. In 16 tests in r²SCAN, carrying it on to 11 Å by Coulomb's law typically raised the added resistivity by about 10% (from −4 to +21%), so it's probably a little low here, unless other charges screen that pull. The rates at the lowest frequencies typically rose by half, and at most nearly threefold, while some others fell. In 56 more tests it moved the lowest resonance by over 10% in about a tenth, and at most by a factor of two.", "In r²SCAN the guest has moved 1.8 Å off the site of the O that it replaces, so it isn't a plain substitution, and is more like an interstitial beside a vacancy.", "Spin–orbit coupling is left out.", "In r²SCAN, the added resistivity at 1e20 per cm³ changes by 0.8% without the finest mesh of wavevectors, by relaxation times, and by 1.5% if the second neighbours' own force constants come from the strain alone.", "The pure crystal's own force constants and scattering rates were calculated once beforehand, in 138 core-hours, which the runs below leave out.", "VASP prints its BRMIX warning once in a charged cell's first, rough run, since that starts from neutral atoms' density. That one is harmless."]}, "run_times": ["r²SCAN relaxation in VASP, 2 runs (64 to 216 atoms): 473 to 1,233 s each on 32 vCPUs (AMD EPYC).", "r²SCAN relaxation in VASP (64 atoms): 57 s on 16 vCPUs (Intel Xeon).", "r²SCAN force constants in VASP (64 atoms): 1,270 s on 16 vCPUs (Intel Xeon).", "the change in the force constants, and the supercell's stability, 8 runs: 1 to 3 s each on 4 vCPUs (AMD EPYC, Intel Xeon).", "r²SCAN force constants in VASP, 3 runs (216 atoms): 2,314 to 3,755 s each on 32 vCPUs (AMD EPYC, Intel Xeon).", "the T-matrix, and the Boltzmann equation in phono3py, 3 runs: 355 to 556 s each on 16 vCPUs (AMD EPYC).", "the scattering's phase shifts, for any resonances, 3 runs: 73 to 107 s each on 16 vCPUs (AMD EPYC, Intel Xeon).", "HSE06 relaxation in VASP (64 atoms): 256 s on 16 vCPUs (AMD EPYC).", "HSE06 force constants in VASP (64 atoms): 2,577 s on 16 vCPUs (AMD EPYC).", "PBEsol relaxation in VASP (64 atoms): 69 s on 16 vCPUs (AMD EPYC).", "PBEsol force constants in VASP (64 atoms): 421 s on 16 vCPUs (AMD EPYC)."]}